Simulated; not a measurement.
{"formula": "CsSmSiS4", "space_group": "P2_12_12_1", "property": "Raman spectrum", "method": {"name": "harmonic modes at Γ, from force constants by displacements in r²SCAN+rVV10, and Born charges and Raman tensors by perturbation theory in r²SCAN, with Placzek's formula for a powder's areas at 532 nm and 300 K, off resonance", "program": "Our DFT code, with our own scripts for the modes, their symmetries and their areas", "known_error": "In our tests on 40 insulators, half of 110 measured Raman lines were met within 1.4%, and nine in ten within 7%; the line of largest area was the one that is measured strongest in 8 of 10 crystals (whose spectra we took from memory), and no efficiency was set against a measured one."}, "notes": ["Strongest means of largest area. Widths aren't calculated, and a narrow line may stand taller.", "Only a few kinds of bond are examined in naming a mode's motion, so it may also stretch others.", "Our tests of these vibrations against measurement had no crystal with a partly filled 4f shell in the core.", "Stability away from Γ wasn't calculated.", "The remaining notes are on the crystal's structure and ground state.", "Sm is calculated as trivalent, with its 4f electrons held in the core, so their moment and levels are left out. Its PAW file is pslibrary's, regenerated with an added f projector that was set by agreement with VASP.", "Sm's empty 4f level may really lie below the conduction band, and narrow the gap.", "The gap in r²SCAN+rVV10 is usually too narrow, unless a real 4f level lies inside it."], "values": {"lines_allowed_by_symmetry": 81, "strongest_line_cm-1": 404, "strongest_line_percent_of_area": 33, "strongest_line_efficiency_1e-9_per_cm_per_sr": 300, "total_efficiency_1e-9_per_cm_per_sr": 900, "lines": [{"frequency_cm-1": 21, "symmetry": "B1", "area_percent_of_strongest": null, "kinetic_energy_and_motion": "Sm 51%, S 40%"}, {"frequency_cm-1": 26, "symmetry": "A", "area_percent_of_strongest": null, "kinetic_energy_and_motion": "Sm 45%, S 34%"}, {"frequency_cm-1": 31, "symmetry": "A", "area_percent_of_strongest": null, "kinetic_energy_and_motion": "Cs 99%"}, {"frequency_cm-1": 38, "symmetry": "B3", "area_percent_of_strongest": null, "kinetic_energy_and_motion": "Cs 68%, Sm 18%"}, {"frequency_cm-1": 40, "symmetry": "B2", "area_percent_of_strongest": null, "kinetic_energy_and_motion": "Cs 99%"}, {"frequency_cm-1": 41, "symmetry": "B1", "area_percent_of_strongest": null, "kinetic_energy_and_motion": "Cs 99%"}, {"frequency_cm-1": 43, "symmetry": "B1", "area_percent_of_strongest": null, "kinetic_energy_and_motion": "Cs 91%"}, {"frequency_cm-1": 51, "symmetry": "B3", "area_percent_of_strongest": 1, "kinetic_energy_and_motion": "Sm 46%, S 30%, Cs 18%"}, {"frequency_cm-1": 54, "symmetry": "B3", "area_percent_of_strongest": 1, "kinetic_energy_and_motion": "Cs 78%"}, {"frequency_cm-1": 55, "symmetry": "B2", "area_percent_of_strongest": "<1", "kinetic_energy_and_motion": "Cs 62%, Sm 25%"}, {"frequency_cm-1": 58, "symmetry": "A", "area_percent_of_strongest": "<1", "kinetic_energy_and_motion": "Cs 78%"}, {"frequency_cm-1": 66, "symmetry": "A", "area_percent_of_strongest": 5, "kinetic_energy_and_motion": "Cs 94%"}, {"frequency_cm-1": 70, "symmetry": "B3", "area_percent_of_strongest": "<1", "kinetic_energy_and_motion": "Cs 95%"}, {"frequency_cm-1": 80, "symmetry": "B2", "area_percent_of_strongest": 2, "kinetic_energy_and_motion": "Cs 63%, Sm 25%"}, {"frequency_cm-1": 84, "symmetry": "A", "area_percent_of_strongest": 2, "kinetic_energy_and_motion": "Sm 74%, S 21%"}, {"frequency_cm-1": 85, "symmetry": "B2", "area_percent_of_strongest": "<1", "kinetic_energy_and_motion": "Sm 48%, Cs 35%"}, {"frequency_cm-1": 86, "symmetry": "B1", "area_percent_of_strongest": "<1", "kinetic_energy_and_motion": "Cs 67%, Sm 20%"}, {"frequency_cm-1": 88, "symmetry": "A", "area_percent_of_strongest": 2, "kinetic_energy_and_motion": "Sm 73%, S 22%"}, {"frequency_cm-1": 88, "symmetry": "B2", "area_percent_of_strongest": 2, "kinetic_energy_and_motion": "Sm 75%, S 21%"}, {"frequency_cm-1": 90, "symmetry": "B3", "area_percent_of_strongest": 2, "kinetic_energy_and_motion": "Sm 84%"}, {"frequency_cm-1": 90, "symmetry": "B1", "area_percent_of_strongest": 3, "kinetic_energy_and_motion": "Sm 86%"}, {"frequency_cm-1": 100, "symmetry": "B2", "area_percent_of_strongest": 2, "kinetic_energy_and_motion": "S 67%, Sm 24%; stretches Sm–S"}, {"frequency_cm-1": 101, "symmetry": "A", "area_percent_of_strongest": 4, "kinetic_energy_and_motion": "S 66%, Sm 24%; stretches Sm–S"}, {"frequency_cm-1": 126, "symmetry": "B1", "area_percent_of_strongest": "<1", "kinetic_energy_and_motion": "S 68%, Si 21%; shifts SiS₄ groups"}, {"frequency_cm-1": 126, "symmetry": "B3", "area_percent_of_strongest": "<1", "kinetic_energy_and_motion": "S 67%, Si 20%; shifts SiS₄ groups"}, {"frequency_cm-1": 135, "symmetry": "B2", "area_percent_of_strongest": 2, "kinetic_energy_and_motion": "S 81%"}, {"frequency_cm-1": 136, "symmetry": "A", "area_percent_of_strongest": 8, "kinetic_energy_and_motion": "S 83%"}, {"frequency_cm-1": 147, "symmetry": "B2", "area_percent_of_strongest": 2, "kinetic_energy_and_motion": "S 73%"}, {"frequency_cm-1": 147, "symmetry": "A", "area_percent_of_strongest": 26, "kinetic_energy_and_motion": "S 72%"}, {"frequency_cm-1": 147, "symmetry": "B3", "area_percent_of_strongest": 6, "kinetic_energy_and_motion": "S 87%; turns SiS₄ groups"}, {"frequency_cm-1": 148, "symmetry": "B1", "area_percent_of_strongest": 2, "kinetic_energy_and_motion": "S 82%; turns SiS₄ groups"}, {"frequency_cm-1": 153, "symmetry": "B1", "area_percent_of_strongest": 2, "kinetic_energy_and_motion": "S 50%, Sm 31%, Si 18%"}, {"frequency_cm-1": 155, "symmetry": "B3", "area_percent_of_strongest": "<1", "kinetic_energy_and_motion": "S 60%, Sm 30%; stretches Sm–S"}, {"frequency_cm-1": 156, "symmetry": "A", "area_percent_of_strongest": 12, "kinetic_energy_and_motion": "S 70%, Sm 16%; stretches Sm–S"}, {"frequency_cm-1": 157, "symmetry": "B2", "area_percent_of_strongest": "<1", "kinetic_energy_and_motion": "S 70%, Sm 16%; stretches Sm–S"}, {"frequency_cm-1": 157, "symmetry": "B1", "area_percent_of_strongest": "<1", "kinetic_energy_and_motion": "S 88%; turns SiS₄ groups"}, {"frequency_cm-1": 159, "symmetry": "B3", "area_percent_of_strongest": 1, "kinetic_energy_and_motion": "S 84%; turns SiS₄ groups"}, {"frequency_cm-1": 167, "symmetry": "B1", "area_percent_of_strongest": "<1", "kinetic_energy_and_motion": "S 52%, Sm 32%; stretches Sm–S"}, {"frequency_cm-1": 173, "symmetry": "B3", "area_percent_of_strongest": "<1", "kinetic_energy_and_motion": "S 43%, Sm 32%, Si 25%"}, {"frequency_cm-1": 175, "symmetry": "A", "area_percent_of_strongest": 2, "kinetic_energy_and_motion": "S 69%, Sm 19%; stretches Sm–S"}, {"frequency_cm-1": 175, "symmetry": "B2", "area_percent_of_strongest": "<1", "kinetic_energy_and_motion": "S 69%, Sm 19%; stretches Sm–S"}, {"frequency_cm-1": 187, "symmetry": "A", "area_percent_of_strongest": 4, "kinetic_energy_and_motion": "S 88%; turns SiS₄ groups"}, {"frequency_cm-1": 188, "symmetry": "B2", "area_percent_of_strongest": 2, "kinetic_energy_and_motion": "S 88%; turns SiS₄ groups"}, {"frequency_cm-1": 190, "symmetry": "B3", "area_percent_of_strongest": "<1", "kinetic_energy_and_motion": "S 99%; turns SiS₄ groups"}, {"frequency_cm-1": 191, "symmetry": "B1", "area_percent_of_strongest": "<1", "kinetic_energy_and_motion": "S 99%; turns SiS₄ groups"}, {"frequency_cm-1": 207, "symmetry": "A", "area_percent_of_strongest": 1, "kinetic_energy_and_motion": "S 94%; bends SiS₄ groups"}, {"frequency_cm-1": 208, "symmetry": "B2", "area_percent_of_strongest": 3, "kinetic_energy_and_motion": "S 94%; bends SiS₄ groups"}, {"frequency_cm-1": 223, "symmetry": "B1", "area_percent_of_strongest": 3, "kinetic_energy_and_motion": "S 96%; bends SiS₄ groups"}, {"frequency_cm-1": 223, "symmetry": "B3", "area_percent_of_strongest": 14, "kinetic_energy_and_motion": "S 96%; bends SiS₄ groups"}, {"frequency_cm-1": 227, "symmetry": "A", "area_percent_of_strongest": 1, "kinetic_energy_and_motion": "S 90%; bends SiS₄ groups"}, {"frequency_cm-1": 228, "symmetry": "B2", "area_percent_of_strongest": 2, "kinetic_energy_and_motion": "S 90%; bends SiS₄ groups"}, {"frequency_cm-1": 238, "symmetry": "B3", "area_percent_of_strongest": "<1", "kinetic_energy_and_motion": "S 89%; bends SiS₄ groups"}, {"frequency_cm-1": 239, "symmetry": "B1", "area_percent_of_strongest": "<1", "kinetic_energy_and_motion": "S 89%; bends SiS₄ groups"}, {"frequency_cm-1": 250, "symmetry": "A", "area_percent_of_strongest": 40, "kinetic_energy_and_motion": "S 93%; bends SiS₄ groups"}, {"frequency_cm-1": 250, "symmetry": "B2", "area_percent_of_strongest": "<1", "kinetic_energy_and_motion": "S 93%; bends SiS₄ groups"}, {"frequency_cm-1": 263, "symmetry": "B1", "area_percent_of_strongest": "<1", "kinetic_energy_and_motion": "S 92%; bends SiS₄ groups"}, {"frequency_cm-1": 266, "symmetry": "B3", "area_percent_of_strongest": "<1", "kinetic_energy_and_motion": "S 94%; bends SiS₄ groups"}, {"frequency_cm-1": 273, "symmetry": "A", "area_percent_of_strongest": 5, "kinetic_energy_and_motion": "S 90%; bends SiS₄ groups"}, {"frequency_cm-1": 273, "symmetry": "B2", "area_percent_of_strongest": 4, "kinetic_energy_and_motion": "S 90%; bends SiS₄ groups"}, {"frequency_cm-1": 274, "symmetry": "B1", "area_percent_of_strongest": "<1", "kinetic_energy_and_motion": "S 89%; bends SiS₄ groups"}, {"frequency_cm-1": 275, "symmetry": "B3", "area_percent_of_strongest": 1, "kinetic_energy_and_motion": "S 88%; bends SiS₄ groups"}, {"frequency_cm-1": 291, "symmetry": "A", "area_percent_of_strongest": 15, "kinetic_energy_and_motion": "S 90%; bends SiS₄ groups"}, {"frequency_cm-1": 293, "symmetry": "B2", "area_percent_of_strongest": "<1", "kinetic_energy_and_motion": "S 91%; bends SiS₄ groups"}, {"frequency_cm-1": 296, "symmetry": "B1", "area_percent_of_strongest": "<1", "kinetic_energy_and_motion": "S 88%; bends SiS₄ groups"}, {"frequency_cm-1": 299, "symmetry": "B3", "area_percent_of_strongest": "<1", "kinetic_energy_and_motion": "S 88%; bends SiS₄ groups"}, {"frequency_cm-1": 404, "symmetry": "A", "area_percent_of_strongest": 100, "kinetic_energy_and_motion": "S 100%; stretches Si–S symmetrically"}, {"frequency_cm-1": 405, "symmetry": "B2", "area_percent_of_strongest": "<1", "kinetic_energy_and_motion": "S 100%; stretches Si–S symmetrically"}, {"frequency_cm-1": 407, "symmetry": "B1", "area_percent_of_strongest": "<1", "kinetic_energy_and_motion": "S 100%; stretches Si–S symmetrically"}, {"frequency_cm-1": 407, "symmetry": "B3", "area_percent_of_strongest": "<1", "kinetic_energy_and_motion": "S 100%; stretches Si–S symmetrically"}, {"frequency_cm-1": 500, "symmetry": "A", "area_percent_of_strongest": "<1", "kinetic_energy_and_motion": "Si 61%, S 38%; stretches Si–S antisymmetrically"}, {"frequency_cm-1": 501, "symmetry": "B2", "area_percent_of_strongest": "<1", "kinetic_energy_and_motion": "Si 62%, S 38%; stretches Si–S antisymmetrically"}, {"frequency_cm-1": 503, "symmetry": "B1", "area_percent_of_strongest": "<1", "kinetic_energy_and_motion": "Si 61%, S 38%; stretches Si–S antisymmetrically"}, {"frequency_cm-1": 503, "symmetry": "B3", "area_percent_of_strongest": "<1", "kinetic_energy_and_motion": "Si 61%, S 38%; stretches Si–S antisymmetrically"}, {"frequency_cm-1": 530, "symmetry": "A", "area_percent_of_strongest": 1, "kinetic_energy_and_motion": "Si 64%, S 36%; stretches Si–S antisymmetrically"}, {"frequency_cm-1": 531, "symmetry": "B2", "area_percent_of_strongest": "<1", "kinetic_energy_and_motion": "Si 64%, S 36%; stretches Si–S antisymmetrically"}, {"frequency_cm-1": 538, "symmetry": "B1", "area_percent_of_strongest": "<1", "kinetic_energy_and_motion": "Si 62%, S 37%; stretches Si–S antisymmetrically"}, {"frequency_cm-1": 542, "symmetry": "B3", "area_percent_of_strongest": "<1", "kinetic_energy_and_motion": "Si 63%, S 36%; stretches Si–S antisymmetrically"}, {"frequency_cm-1": 562, "symmetry": "A", "area_percent_of_strongest": 7, "kinetic_energy_and_motion": "Si 66%, S 34%; stretches Si–S antisymmetrically"}, {"frequency_cm-1": 565, "symmetry": "B1", "area_percent_of_strongest": "<1", "kinetic_energy_and_motion": "Si 67%, S 33%; stretches Si–S antisymmetrically"}, {"frequency_cm-1": 567, "symmetry": "B2", "area_percent_of_strongest": "<1", "kinetic_energy_and_motion": "Si 66%, S 33%; stretches Si–S antisymmetrically"}, {"frequency_cm-1": 570, "symmetry": "B3", "area_percent_of_strongest": "<1", "kinetic_energy_and_motion": "Si 64%, S 35%; stretches Si–S antisymmetrically"}], "optical_modes_by_where_symmetry_allows_them": {"Raman": "21A", "Raman and infrared": "20B1 + 20B2 + 20B3"}, "mean_electronic_permittivity": 4.34}, "structure": {"cell": {"a": 6.378, "b": 6.708, "c": 17.629}, "sites": [["Cs", "4a", -0.0032, 0.0098, 0.0325], ["Sm", "4a", 0.2069, 0.5164, 0.728], ["Si", "4a", 0.2109, 0.0182, 0.3353], ["S", "4a", 0.0517, 0.5147, 0.0933], ["S", "4a", 0.0698, 0.7489, 0.8564], ["S", "4a", 0.1061, 0.246, 0.8482], ["S", "4a", 0.1181, 0.0651, 0.221]], "relaxed_in": "r²SCAN+rVV10", "starting_structure": "a measured one from the Crystallography Open Database"}, "ground_state": {"method": "r²SCAN+rVV10", "program": "our DFT code", "energy_above_hull_meV_per_atom": 0, "magnetic_order_without_4f_moments": "none"}, "notes_on_the_results": {"notes": ["Its lines under 50 cm⁻¹ aren't counted among the strongest, in the shares or in the efficiencies. They lie close to the laser's own line, and their areas go nearly as the inverse square of an unsure frequency. As calculated, and in percent of the strongest line above 50 cm⁻¹, those areas are under 1 at 21, under 1 at 26, 3 at 31, under 1 at 38, 2 at 40, under 1 at 41 and under 1 at 43 cm⁻¹.", "In the vibration at 404 cm⁻¹, with the largest move of an atom taken as 0.1 Å, the first-order changes of length include +0.09 to +0.10 Å for Si–S (2.10 to 2.13 Å long, and changing most at 2.13), −0.04 to +0.02 Å for Sm–S (2.83 to 3.02 Å long, and changing most at 2.86) and −0.10 to +0.03 Å for Cs–S (3.43 to 3.78 Å long, and changing most at 3.43).", "For the three strongest lines above 50 cm⁻¹, the sites with at least 15% of the kinetic energy are: S4 (27%), S3 (26%), S1 (24%) and S2 (23%) in the A line at 404 cm⁻¹; S4 (32%), S1 (27%) and S2 (22%) in the A line at 250 cm⁻¹; S2 (21%), S1 (19%) and S3 (18%) in the A line at 147 cm⁻¹. An element's sites are numbered in the structure's order.", "Polar modes are given at their transverse frequencies, with only the Raman area that is scattered within about 15 cm⁻¹ of those. Their longitudinal and oblique waves scatter at other frequencies, up to 587 cm⁻¹, and are left out of the lines, the total and the shares."]}, "run_times": {"this_property": ["Our DFT code, r²SCAN+rVV10 finite-difference Γ-point phonons with their ground state (28 atoms, 12 k-points): 48 min on 16 vCPUs (Intel Xeon).", "Our DFT code, r²SCAN DFPT permittivity and Born charges with their ground state (28 atoms, 12 k-points, 72-point k-mesh for the field's response in a reduced basis): 62 s on one H100 GPU.", "Our DFT code, r²SCAN DFPT Raman tensors and χ⁽²⁾ with their ground state (28 atoms, 9 k-points, 72-point k-mesh for the field's response in a reduced basis): 29 min on 16 vCPUs (Intel Xeon).", "Together these used 20 vCPU-hours and 62 s of an H100."]}}